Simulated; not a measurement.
{"formula": "AgBiCuO4", "space_group": "Imma", "property": "plasma frequency and Fermi velocity", "method": {"name": "r²SCAN+U (U = 3 eV on Cu)", "program": "The DFT code and BoltzTraP2 26.3.1", "known_error": "In our tests on 28 metals, its plasma frequencies missed the measured ones by 13% in the median and were mostly too high, most of all in the magnets Fe and FeSn, at 1.7 and 2.6 times the measured."}, "notes": ["BoltzTraP2 interpolated the bands from 463 irreducible k-points. The sums over the Fermi surface are at 300 K, without spin–orbit coupling. The plasma frequency is Drude's, unscreened. All electrons are taken to have one mean free path λ, which isn't calculated. Correlations that make electrons heavier are left out.", "These figures depend on the U, and this method can leave a real Mott insulator metallic.", "These are the figures of the magnetic order that is given, and can change much with that order.", "The remaining notes are on the crystal's structure and ground state.", "r²SCAN+U can choose the wrong magnetic order, or give one to a crystal that really has none."], "caution": "Some of these results are doubtful; see the notes after them.", "structure": {"cell": {"a": 5.777, "b": 6.542, "c": 10.123}, "sites": [["Ag", "4e", 0, 0.25, 0.6824], ["Bi", "4a", 0, 0, 0], ["Cu", "4c", 0.25, 0.25, 0.25], ["O", "8h", 0, 0.051, 0.2095], ["O", "8i", 0.2395, 0.25, 0.9887]], "relaxed_in": "r²SCAN+U (U = 3 eV on Cu)", "starting_structure": "a calculated one from the Alexandria database"}, "values": {"plasma_frequency_eV": 0.6, "rms_fermi_velocity_1e5_m_per_s": 1.72, "resistivity_times_mean_free_path_1e-16_ohm_m2": 332, "lowest_plasma_frequency_eV": 0.56, "highest_plasma_frequency_eV": 0.66, "resistivity_times_mean_free_path_along_best_axis_1e-16_ohm_m2": 246, "resistivity_times_mean_free_path_along_worst_axis_1e-16_ohm_m2": 405, "spin_polarisation_of_current_percent": 32}, "ground_state": {"method": "r²SCAN+U", "program": "dft", "energy_above_hull_meV_per_atom": 61, "magnetic_order": "ferromagnetic", "kind_of_order_is_decided_in_this_method": false}, "notes_on_the_results": {"notes": ["The plasma frequency is 0.66 eV along a, 0.59 along b and 0.56 along c, with a root mean square of 0.60.", "The resistivity times λ is 246 × 10⁻¹⁶ Ω m² along a, 397 along b and 405 along c, with a harmonic mean of 332.", "The mean plasma frequency is 0.49 eV for the majority spin and 0.35 eV for the minority spin, which add in squares. In these sums the two spins have 0.03 and 0.04 states per eV and atom, with root-mean-square velocities of 2.06 and 1.36 × 10⁵ m/s. With one relaxation time, the current's spin polarisation is 32%, in favour of the majority spin.", "In this method it has few carriers, whose number rests on a slight overlap of the bands, so these figures are only rough.", "The remaining notes are on the crystal's structure and ground state.", "The magnetic order is undecided, since the lowest states are too close to rank with confidence.", "The crystal comes out as a metal with its U, which suits insulators: a U favours moments, and an order of charges or orbitals that would open a gap can be missed."]}, "run_times": {"this_property": ["r²SCAN+U single point with band energies, 5 runs (14 atoms, 480 k-points, spin-polarised): from 23 s (bands at 72 k-points) to 56 s (bands at 320 k-points) on 16 vCPUs (AMD EPYC), summing to 3.7 min.", "BoltzTraP2, band interpolation and Boltzmann transport, 3 runs (14 atoms, 9 bands): from 5 s (72 irreducible k-points) to 5 s (463 irreducible k-points) on 4 vCPUs (AMD EPYC), summing to 15 s.", "Together these used 60 vCPU-minutes."]}}